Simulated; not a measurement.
{"formula": "FeNb2Se6", "space_group": "C2/m", "property": "one free layer's structure and bands, and the energy to peel it off the crystal", "method": {"name": "r²SCAN+rVV10", "program": "dft", "known_error": "Layers with moments or a Hubbard U are all but untested against measurement, and in our tests of r²SCAN+rVV10 on others its exfoliation energies lay within the wide scatter of measurements for three crystals and 35% under the one measurement for a fourth, and of gapless layers only graphene has been compared, whose work function it put 0.3 eV too low."}, "notes": ["The layer's values leave out spin–orbit coupling.", "The free layer keeps the order of spins that it has within the crystal, though the crystal as a whole is antiferromagnetic, and no other was tried.", "r²SCAN can give a metal moments that the real one lacks, so the layer's may be false, and so may the bands that it has with them.", "The shortest contact between the crystal's layers is Se–Se.", "The layer was relaxed with about 14 Å of vacuum between its images, keeping its symmetry, and wasn't tested for distortions or unstable vibrations. Its cell is converged to about 0.3% by its stress, with any steps made between relaxations in fixed cells.", "The space group and the ground state are the bulk crystal's, as are the sizes of the errors in the later notes, though their warnings about the method hold for the layer too.", "The remaining notes are on the crystal's structure and ground state.", "Without a U, r²SCAN+rVV10 can turn an insulating sulfide or selenide with moments into a metal, as r²SCAN did GaV₄S₈ in our tests, though most such metals had no gap in HSE06 either.", "r²SCAN+rVV10 can give a metal moments that are too large, or that the real one lacks, and can choose the wrong order."], "caution": "The crystal's structure or ground state is in some doubt; see the notes after the results.", "values": {"exfoliation_energy_meV_per_Å2": 22.2, "exfoliation_energy_meV_per_atom": 77, "layer_band_gap_eV": 0.0, "layer_states_at_fermi_level_per_eV_per_atom": 0.16, "layer_work_function_eV": 5.13, "layer_magnetic_order": "ferromagnetic", "layer_net_moment_μB_per_formula_unit": 2.4, "layer_thickness_between_outermost_nuclei_Å": 3.87, "layer_strain_when_freed_percent": {"least": -0.3, "greatest": 0.0}, "layer_spacing_in_the_crystal_Å": 6.31, "shortest_contact_between_layers_Å": 3.53}, "structure": {"free_layer": {"layer_group_in_its_standard_setting": "c2/m11", "cell": {"a": 3.403, "b": 9.345, "gamma": 100.49}, "columns": ["element", "x", "y", "height_Å", "moment_within_its_sphere_μB"], "atoms": [["Fe", 0.0, 0.0, 0.0, 2.56], ["Nb", 0.3555, 0.711, -0.407, -0.02], ["Nb", 0.6445, 0.289, 0.407, -0.02], ["Se", 0.9248, 0.8496, -1.934, -0.01], ["Se", 0.1033, 0.2067, -1.434, -0.03], ["Se", 0.7589, 0.5178, -1.352, -0.02], ["Se", 0.2411, 0.4822, 1.352, -0.02], ["Se", 0.8967, 0.7933, 1.434, -0.03], ["Se", 0.0752, 0.1504, 1.934, -0.01]], "relaxed_in": "r²SCAN+rVV10"}, "bulk_crystal": {"cell": {"a": 12.761, "b": 3.402, "c": 10.389, "beta": 118.73}, "sites": [["Fe", "2a", 0, 0, 0], ["Nb", "4i", 0.3276, 0, 0.7169], ["Se", "4i", 0.0005, 0, 0.2302], ["Se", "4i", 0.2121, 0, 0.1206], ["Se", "4i", 0.3373, 0, 0.4593]], "relaxed_in": "r²SCAN+rVV10", "starting_structure": "a calculated one from the Alexandria database"}}, "ground_state": {"method": "r²SCAN+rVV10", "program": "dft", "energy_above_hull_meV_per_atom": 39, "magnetic_order": "antiferromagnetic", "kind_of_order_is_decided_in_this_method": false}, "notes_on_the_results": {"notes": ["The remaining notes are on the crystal's structure and ground state.", "The magnetic order is undecided, since the lowest states are too close to rank with confidence."]}, "run_times": {"this_property": ["r²SCAN+rVV10 single point, 12 runs (spin-polarised): from 21 s (9 atoms, 96 k-points, cell with vacuum) to 4.5 min (18 atoms, 576 k-points) on 16 vCPUs, summing to 38 min.", "r²SCAN+rVV10 relaxation in a fixed cell, 4 runs (9 atoms, 96 k-points, spin-polarised, cell with vacuum): from 26 s to 40 s (both of those: 4 steps) on 16 vCPUs, summing to 2.0 min.", "r²SCAN+rVV10 single point with band energies (9 atoms, 96 k-points, bands at 114 k-points, spin-polarised, cell with vacuum): 28 s on 16 vCPUs (AMD EPYC).", "Together these used 11 vCPU-hours."]}}